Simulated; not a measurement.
{"formula": "YPdF5", "space_group": "P-1", "property": "relaxed structure and formation energy", "method": {"name": "r²SCAN", "program": "dft", "known_error": "On oxides and halides in our tests, it missed measured formation enthalpies by 0.07 eV per atom and volumes by 1% on average. Its competing phases and elements may have used any of our builds. Put on one zero, their energies agreed within 0.13 meV per atom in nine of ten, but about one magnetic run in fifty ended in another state."}, "notes": ["The hull is built from a list of measured and predicted phases of these elements, in the same method. Most of those were relaxed by a learned potential and then loosely by DFT, which in a few left the potential's cell as it was.", "In our tests the cohesive energies of 22 transition metals missed by 0.4 eV per atom on average, and a compound carries its elements' errors in proportion.", "A label such as F1 counts that element's sites, in the structure's order.", "The formation energy is relative to hcp Y (ferromagnetic in r²SCAN, unlike the real metal; the moments lower that metal by about 40 meV per Y atom), fcc Pd (ferromagnetic in r²SCAN, unlike the real metal; the moments lower that metal by about 10 meV per Pd atom) and F₂ molecules.", "Our list of phases has no other structure of this formula, so none was compared.", "In our tests on compounds of Rh, Ir, Pd, Pt or Au with oxygen or a halogen, the gap in r²SCAN was typically 30 to 50% narrower than HSE06's, which may itself be too wide."], "structure": {"cell": {"a": 4.328, "b": 5.087, "c": 5.772, "alpha": 91.44, "beta": 99.2, "gamma": 112.87}, "sites": [["Y", "1a", 0, 0, 0], ["Pd", "1g", 0, 0.5, 0.5], ["F", "1d", 0.5, 0, 0], ["F", "2i", 0.1351, 0.3835, 0.8107], ["F", "2i", 0.1772, 0.252, 0.3438]], "relaxed_in": "r²SCAN", "before_relaxation": {"source": "a calculated one from the Alexandria database", "space_group": "P-1", "cell": {"a": 4.38, "b": 5.319, "c": 5.834, "alpha": 91.91, "beta": 99.77, "gamma": 109.39}, "sites": [["Y", "1a", 0, 0, 0], ["Pd", "1g", 0, 0.5, 0.5], ["F", "1d", 0.5, 0, 0], ["F", "2i", 0.1053, 0.3549, 0.8037], ["F", "2i", 0.1714, 0.253, 0.3364]]}}, "values": {"formation_energy_eV_per_atom": -3.052, "energy_above_hull_meV_per_atom": 117, "cohesive_energy_eV_per_atom": 4.85, "band_gap_eV": 1.82, "gap_is_direct": false, "least_direct_gap_eV": 1.92, "density_g_per_cm3": 4.19, "volume_Å3_per_atom": 16.43, "magnetic_order": "none", "dimensions_of_bonding": 3, "is_polar": false, "nearest_neighbours_Å": {"Pd–F": 1.97, "Y–F": 2.16}, "neighbours": {"Y": "6 F (2 at 2.16, 2 at 2.18 and 2 at 2.19 Å) [YF₆ octahedron]", "Pd": "4 F (2 at 1.97 and 2 at 1.98 Å) [PdF₄ square]", "F1": "2 Y at 2.16 Å (180° apart)", "F2": "1 Pd at 1.97 Å and 1 Y at 2.18 Å", "F3": "1 Pd at 1.98 Å and 1 Y at 2.19 Å"}, "shortest_distances_of_other_pairs_Å": {"Y–Pd": 3.8}, "lowest_mixture_of_other_formulas": [{"formula": "YF3", "space_group": "Pnma", "share_of_atoms": 0.571, "formation_energy_eV_per_atom": -4.486, "structure_is_from": "the Materials Project"}, {"formula": "PdF2", "space_group": "Pa-3", "share_of_atoms": 0.429, "formation_energy_eV_per_atom": -1.412, "structure_is_from": "the Materials Project"}], "energy_above_that_mixture_meV_per_atom": 117}, "notes_on_the_results": {"notes": ["DFT reaches this structure both by itself and after a learned potential has taken the relaxation's first steps. No distortion of lower symmetry was looked for, except any that an order of spins or orbitals brings, so the crystal may be unstable against one.", "Through its 6 F, Y shares corners with 2 Y (Y–F–Y 180°) and 4 Pd. Through its 4 F, Pd shares corners with 4 Y.", "The PdF₂ in the mixture lies 2 meV per atom below its usual form, which is in space group P4_2/mnm (COD 2310524).", "No moments survive from a start with parallel spins.", "The band gap is indirect, from the zone-boundary point k = (0, 0.5, 0) to Γ. The least direct gap lies at a point near k = (0.14, 0.05, 0). Here k is in the reciprocal axes of the conventional cell."]}, "run_times": {"relaxation_and_ground_state": ["The learned potential PET-MAD, first guess at the structure, which DFT may not use (7 atoms): 14 s on 4 vCPUs (AMD EPYC).", "r²SCAN single point, 3 runs (7 atoms): from 13 s (80 k-points, spin-polarised) to 16 s (350 k-points) on 4 vCPUs (AMD EPYC), summing to 43 s.", "r²SCAN relaxation, 3 runs (7 atoms): from 8 s (60 k-points, 2 steps) to 15 s (80 k-points, 6 steps) on 4 vCPUs (AMD EPYC), summing to 34 s.", "r²SCAN single point with band energies (7 atoms, 80 k-points, bands at 275 k-points): 8 s on 16 vCPUs (AMD EPYC).", "r²SCAN single point with band energies (7 atoms, 80 k-points, bands at 37 k-points): 7 s on 4 vCPUs (AMD EPYC).", "Together these used 8.7 vCPU-minutes."]}}